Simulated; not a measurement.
{"subject": "rutile GeO₂ with Ti on 4.17% of the Ge sites (1.5×10²¹ cm⁻³)", "series": ["Dopants on 4.17% of the Ge sites of rutile GeO₂ (1.5×10²¹ cm⁻³)", "Ti on Ge in rutile GeO₂"], "host": {"name": "rutile GeO₂", "space_group": "P4_2/mnm", "conventional_vectors_ang": {"a": [4.412, 0.0, 0.0], "b": [0.0, 4.412, 0.0], "c": [0.0, 0.0, 2.87]}, "about": "Its lattice was relaxed beforehand in our DFT code, with r²SCAN.", "conduction_edge_at": "Γ", "valence_edge_at": "Γ"}, "cell": {"about": "One neutral dopant in a periodic cell with the undoped lattice, so the dopants form an ordered array, all of them substitutional, with no pairs, clusters or compensating defects. It doesn't show whether so much can be dissolved, or how much of it would be active in a real sample. In particular, one neutral dopant can't form a negative DX centre by taking another's electron.", "formula": "Ge23O48Ti", "nearest_dopants_apart_ang": 8.8, "vectors_ang": [[0.0, 8.823, 0.0], [-8.823, 0.0, 0.0], [4.412, 4.412, 8.61]]}, "structure": {"method": "r²SCAN in VASP 6.6.1 (our patched build), on a k-mesh of 3×3×3, through Γ, with our own optimiser. PBEsol first relaxed 6 starts with no symmetry in a cell of 72 atoms: the dopant on its site, with its neighbours moved out or in, with a bond broken in either of two ways, and shaken. r²SCAN then relaxed the lowest few there, each with the symmetry that it nearly had, and the best once more with no symmetry and a bond stretched. A form with less symmetry is taken only if it's lower by about 0.03 eV. In r²SCAN, a dopant whose valence differs from the replaced atom's began with a moment, and unless one is given lost it, or was lower without it. A hybrid's own relaxation, which wasn't run, might trap a carrier that this leaves free.", "site": "Ge site, beside 6 O", "point_group": "mmm", "keeps_the_site's_symmetry": true, "dopant's_move_ang": 0.0, "bonds_ang": ["O 1.928", "O 1.928", "O 1.928", "O 1.928", "O 1.953", "O 1.953"], "the_replaced_atom's_bonds_ang": ["O 1.878", "O 1.878", "O 1.878", "O 1.878", "O 1.908", "O 1.908"], "atoms_near_the_dopant_ang": ["Ti 0.000 0.000 0.000", "O -0.874 0.874 1.480", "O -0.874 0.874 -1.480", "O 0.874 -0.874 1.480", "O 0.874 -0.874 -1.480", "O 1.381 1.381 0.000", "O -1.381 -1.381 0.000", "Ge 0.000 0.000 -2.888", "Ge 0.000 0.000 2.888", "O -3.059 1.349 0.000", "O -1.349 3.059 0.000", "O 1.349 -3.059 0.000", "O 3.059 -1.349 0.000", "O 1.351 1.351 -2.867", "O -1.351 -1.351 2.868", "O -1.351 -1.351 -2.867", "O 1.351 1.351 2.868", "Ge -2.214 2.214 1.443", "Ge -2.214 2.214 -1.443", "Ge 2.214 -2.214 1.443", "Ge 2.214 -2.214 -1.443", "Ge 2.220 2.220 1.436", "Ge 2.220 2.220 -1.436", "Ge -2.220 -2.220 1.436", "Ge -2.220 -2.220 -1.436", "O 0.858 3.556 1.435", "O 3.556 0.858 1.435", "O 0.858 3.556 -1.435", "O 3.556 0.858 -1.435", "O -3.556 -0.858 1.435", "O -0.858 -3.556 1.435", "O -3.556 -0.858 -1.435", "O -0.858 -3.556 -1.435"]}, "lattice_strain": {"method": "r²SCAN in VASP 6.6.1 (our patched build): the doped cell's stress, less the undoped cell's and corrected for the plane waves' cutoff and the forces left on its atoms, over the host's stiffness. This is the strain that would free the cell, to first order, averaged over the dopant's orientations. It includes the free carriers' own effect. The bands below are at the undoped lattice, and the gap's further change is the undoped host's under this strain, in r²SCAN.", "known_error": "Against measured lattices, for 17 dopants in Si, Ge, diamond, GaAs, GaSb and two oxides, the median error in the strain over the dopants' density was 0.25 Å³, or 9%, with every sign right, which passed our check. In those oxides, Nb's in SrTiO₃ was 1% too large, and Sn's in In₂O₃ 37% too small. It has no layered host.", "mean_linear_strain_percent": 0.181, "by_axis_percent": {"across c": 0.189, "along c": 0.166}, "linear_strain_over_the_dopants'_density_ang3": 1.21, "gap's_further_change_eV": -0.073}, "bands": {"method": "Each method is a self-consistent run in VASP 6.6.1 (our patched build) on the structure above, with a Gaussian smearing of 0.08 eV and no spin–orbit coupling. Our own script unfolds its orbitals by projecting them on the host's Bloch states. A doped cell's band edge is where most of the weight of the host's edge state has gone, so the dopant's own states may lie in the gap beyond it. Where the dopant splits degenerate states, an edge or valley is the mean of those that fold onto one k-point of the cell. Changes are from the same cell with no dopant, and an edge's own shift is against the mean potential at the cores of the host's atoms beyond the dopant's neighbours. A share on an atom is that of the weight within all the atoms' spheres. Carriers count as free where over half of their orbital (or 35%, if that gives a whole number of them) lies on the host's few states nearest the edge, or nearly all on its nearest dozen, and the edge itself holds some. Two filled orbitals that share one such state evenly count as one. The plane waves reach 430 eV, with the PAW files Ge_d_GW, O_GW and Ti_sv. The array folds host states near the conduction edge onto each other, and the dopant's self-consistent potential mixes them. The scattering potential is the root-mean-square matrix element between those that first become nearly level, about 1.54 eV from the edge and 0.73 Å⁻¹ apart, times the cell's volume. Where a second band is nearly level at the same wavevector, the mean includes the element with it too, which may be zero by symmetry. In the Born approximation the rate of scattering between them goes as its square. It isn't a mobility, and says nothing of scattering between other states. It's left out where the dopant mixes them strongly with further levels. Levels are from the doped cell's valence edge, and their ranges are over the k-points that were run. The dopant's own are the states with over a quarter of their weight on it, within the energies that were looked at.", "known_error": "For 11 isovalent dopants in tetrahedral hosts and In₂O₃, HSE06's change of gap, with the lattice free, always had the measured sign, and a median error of 0.02 eV, or 18% (15 to 34% in the meta-GGAs). It missed our check on the differences between one host's dopants. In our tests on F in ZnO and Al in Si, a cutoff of 620 eV with finer grids moved the meta-GGAs' change of gap, Fermi level and mass by at most 1%. For Al in 54 atoms of Si, a finer k-mesh moved HSE06's by 3%, 1% and under 1%. The array's shape matters. For 147 dopants in two shapes of cell, scaled to one concentration, r²SCAN's change of gap differed by a median of 0.012 eV (28% of it), and for one in ten by over 0.04 eV, or more than its own size.", "HSE06, a screened hybrid": {"k_mesh": "2×2×2, shifted off Γ", "spin": "It was run without spin.", "outcome": "It gives no free carriers.", "undoped_gap_eV": 3.72, "gap_change_eV": 0.188, "conduction_edge": {"shift_eV": 0.189, "weight_kept_percent": 93, "on_the_dopant_percent": 1.7}, "valence_edge": {"shift_eV": 0.001, "weight_kept_percent": 100, "on_the_dopant_percent": 0.1}, "gap_between_the_cell's_filled_and_empty_bands_at_the_k_points_run_eV": 3.909, "conduction_band_at_the_level_that_one_electron_for_each_dopant_would_reach": {"slope_over_the_undoped_band's": 0.95, "with_only_the_seven_nearest_put_down_to_the_array": 0.94, "with_the_array's_own_slowing": 0.92, "weight_kept_percent": 94, "on_the_dopant_percent": 1.4, "mostly_in_its_shell": "d", "on_the_replaced_atom_when_undoped_percent": 2.4}, "scattering_potential_for_electrons_eV_ang3": 50.0, "dopant's_own_levels": [{"shell": "d", "lies": "in the conduction band", "mean_eV": 4.11, "range_eV": [4.1, 4.11], "filled_percent": 0, "on_the_dopant_percent": 84}, {"shell": "d", "lies": "in the conduction band", "mean_eV": 4.7, "range_eV": [4.59, 4.82], "filled_percent": 0, "on_the_dopant_percent": 84}, {"shell": "d", "lies": "in the conduction band", "mean_eV": 7.21, "range_eV": [7.1, 7.4], "filled_percent": 0, "on_the_dopant_percent": 38}], "energies_looked_at_eV": [-1.2, 7.4]}, "r²SCAN, a meta-GGA": {"k_mesh": "4×4×4, shifted off Γ", "spin": "It was run without spin.", "outcome": "It gives no free carriers.", "undoped_gap_eV": 2.453, "gap_change_eV": 0.185, "conduction_edge": {"shift_eV": 0.18, "weight_kept_percent": 72, "on_the_dopant_percent": 19.0, "split_between": [{"shift_eV": 0.18, "weight_percent": 72}, {"shift_eV": 0.239, "weight_percent": 22}]}, "valence_edge": {"shift_eV": -0.005, "weight_kept_percent": 100, "on_the_dopant_percent": 0.1}, "gap_between_the_cell's_filled_and_empty_bands_at_the_k_points_run_eV": 2.639, "conduction_band_at_the_level_that_one_electron_for_each_dopant_would_reach": {"slope_over_the_undoped_band's": 0.95, "with_only_the_seven_nearest_put_down_to_the_array": 0.94, "with_the_array's_own_slowing": 0.91, "weight_kept_percent": 94, "on_the_dopant_percent": 1.2, "mostly_in_its_shell": "d", "on_the_replaced_atom_when_undoped_percent": 2.3}, "scattering_potential_for_electrons_eV_ang3": 48.0, "dopant's_own_levels": [{"shell": "d", "lies": "in the conduction band", "mean_eV": 2.69, "range_eV": [2.68, 2.7], "filled_percent": 0, "on_the_dopant_percent": 85}, {"shell": "d", "lies": "in the conduction band", "mean_eV": 3.35, "range_eV": [3.24, 3.45], "filled_percent": 0, "on_the_dopant_percent": 81}, {"shell": "d", "lies": "in the conduction band", "mean_eV": 5.67, "range_eV": [5.19, 6.29], "filled_percent": 0, "on_the_dopant_percent": 35}], "energies_looked_at_eV": [-1.2, 6.1]}, "TASK, a meta-GGA made for band gaps": {"k_mesh": "4×4×4, shifted off Γ", "spin": "It was run without spin.", "outcome": "It gives no free carriers.", "undoped_gap_eV": 3.386, "gap_change_eV": 0.189, "conduction_edge": {"shift_eV": 0.182, "weight_kept_percent": 94, "on_the_dopant_percent": 0.6}, "valence_edge": {"shift_eV": -0.007, "weight_kept_percent": 100, "on_the_dopant_percent": 0.1}, "gap_between_the_cell's_filled_and_empty_bands_at_the_k_points_run_eV": 3.124, "conduction_band_at_the_level_that_one_electron_for_each_dopant_would_reach": {"slope_over_the_undoped_band's": 0.94, "with_only_the_seven_nearest_put_down_to_the_array": 0.93, "with_the_array's_own_slowing": 0.91, "weight_kept_percent": 94, "on_the_dopant_percent": 1.1, "mostly_in_its_shell": "d", "on_the_replaced_atom_when_undoped_percent": 2.4}, "scattering_potential_for_electrons_eV_ang3": 46.0, "impurity_bands_in_the_gap": [{"mean_eV": 3.14, "range_eV": [3.12, 3.14], "filled_percent": 0, "on_the_dopant_percent": 87, "on_its_neighbours_percent": 2, "can_hold_electrons": 2}], "dopant's_own_levels": [{"shell": "d", "lies": "in the gap", "mean_eV": 3.14, "range_eV": [3.12, 3.14], "filled_percent": 0, "on_the_dopant_percent": 87}, {"shell": "d", "lies": "in the conduction band", "mean_eV": 3.73, "range_eV": [3.61, 3.84], "filled_percent": 0, "on_the_dopant_percent": 86}, {"shell": "d", "lies": "in the conduction band", "mean_eV": 6.19, "range_eV": [5.82, 6.58], "filled_percent": 0, "on_the_dopant_percent": 46}], "energies_looked_at_eV": [-1.2, 7.1], "notes": ["The cell's own gap is narrower than that between these edges, since other states lie between them."]}, "LAK, a meta-GGA made for gaps and bonding": {"k_mesh": "4×4×4, shifted off Γ", "spin": "It was run without spin.", "outcome": "It gives no free carriers.", "undoped_gap_eV": 2.87, "gap_change_eV": 0.2, "conduction_edge": {"shift_eV": 0.195, "weight_kept_percent": 92, "on_the_dopant_percent": 2.3}, "valence_edge": {"shift_eV": -0.005, "weight_kept_percent": 100, "on_the_dopant_percent": 0.1}, "gap_between_the_cell's_filled_and_empty_bands_at_the_k_points_run_eV": 2.891, "conduction_band_at_the_level_that_one_electron_for_each_dopant_would_reach": {"slope_over_the_undoped_band's": 0.94, "with_only_the_seven_nearest_put_down_to_the_array": 0.93, "with_the_array's_own_slowing": 0.91, "weight_kept_percent": 94, "on_the_dopant_percent": 1.1, "mostly_in_its_shell": "d", "on_the_replaced_atom_when_undoped_percent": 2.4}, "scattering_potential_for_electrons_eV_ang3": 47.0, "impurity_bands_in_the_gap": [{"mean_eV": 2.9, "range_eV": [2.89, 2.91], "filled_percent": 0, "on_the_dopant_percent": 86, "on_its_neighbours_percent": 2, "can_hold_electrons": 2}], "dopant's_own_levels": [{"shell": "d", "lies": "in the gap", "mean_eV": 2.9, "range_eV": [2.89, 2.91], "filled_percent": 0, "on_the_dopant_percent": 86}, {"shell": "d", "lies": "in the conduction band", "mean_eV": 3.54, "range_eV": [3.45, 3.63], "filled_percent": 0, "on_the_dopant_percent": 85}, {"shell": "d", "lies": "in the conduction band", "mean_eV": 5.9, "range_eV": [5.43, 6.36], "filled_percent": 0, "on_the_dopant_percent": 40}], "energies_looked_at_eV": [-1.2, 6.6], "notes": ["The cell's own gap is narrower than that between these edges, since other states lie between them."]}, "agreement": "The methods agree on the number of free carriers. At the undoped lattice the gap widens in HSE06, r²SCAN, TASK and LAK."}, "run_times": ["PBEsol relaxation of a doped cell in VASP, 6 runs (72 atoms): 233 to 542 s each on 8 vCPUs (AMD EPYC).", "r²SCAN relaxation of a doped cell in VASP, 2 runs (72 atoms): 1,001 to 4,173 s each on 32 vCPUs (AMD EPYC, Intel Xeon).", "r²SCAN stress of the doped cell in VASP (72 atoms): 813 s on 32 vCPUs (Intel Xeon).", "r²SCAN stress of the undoped cell in VASP (72 atoms): 632 s on 32 vCPUs (Intel Xeon).", "r²SCAN bands of the doped cell in VASP (72 atoms): 889 s on 32 vCPUs (AMD EPYC).", "r²SCAN bands of the undoped cell in VASP (72 atoms): 678 s on 32 vCPUs (AMD EPYC).", "TASK bands of the doped cell in VASP (72 atoms): 895 s on 32 vCPUs (Intel Xeon).", "TASK bands of the undoped cell in VASP (72 atoms): 548 s on 32 vCPUs (AMD EPYC).", "LAK bands of the doped cell in VASP (72 atoms): 541 s on 32 vCPUs (Intel Xeon).", "LAK bands of the undoped cell in VASP (72 atoms): 404 s on 32 vCPUs (AMD EPYC).", "HSE06 bands of the doped cell in VASP (72 atoms): 3,810 s on 32 vCPUs (Intel Xeon).", "HSE06 bands of the undoped cell in VASP (72 atoms): 4,300 s on 32 vCPUs (Intel Xeon)."]}